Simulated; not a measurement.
{"formula": "ZrPt9Al2", "space_group": "P4/mmm", "property": "electric field gradients and quadrupole couplings", "method": {"name": "r²SCAN", "program": "dft", "known_error": "These runs use's own PAW data, which differ from the ground state's."}, "notes": ["The gradients are for atoms at rest. Vzz is the tensor's principal value of largest size. A coupling is the size of eQVzz/h, for the isotope's tabulated quadrupole moment Q (Stone, IAEA, INDC(NDS)-0833, 2021). A site's number counts its element's sites in the structure's order.", "Spin–orbit coupling is left out, which can move the gradients at and beside Pt. In our tests it moved some heavy elements' by next to nothing, and Bi's in Bi₂Se₃ by over half."], "caution": "Some of these results are doubtful; see the notes after them.", "values": {"sites": {"Zr": {"Vzz_1e21_V_per_m2": 0.21, "asymmetry": 0.0, "isotope": "91Zr", "quadrupole_coupling_size_MHz": 0.893, "highest_NQR_line_MHz": 0.268}, "Pt1": {"Vzz_1e21_V_per_m2": -11.1, "asymmetry": 0.0, "Vzz_axis": "along c"}, "Pt2": {"Vzz_1e21_V_per_m2": -12.5, "asymmetry": 0.05, "Vzz_axis": "at right angles to c"}, "Pt3": {"Vzz_1e21_V_per_m2": -9.59, "asymmetry": 0.0, "Vzz_axis": "along c"}, "Pt4": {"Vzz_1e21_V_per_m2": -8.36, "asymmetry": 0.03, "Vzz_axis": "at right angles to c"}, "Al": {"Vzz_1e21_V_per_m2": -0.04, "asymmetry": 0.0, "isotope": "27Al", "quadrupole_coupling_size_MHz": 0.152, "highest_NQR_line_MHz": 0.046}}}, "structure": {"cell": {"a": 3.945, "c": 11.753}, "sites": [["Zr", "1a", 0, 0, 0], ["Pt", "1c", 0.5, 0.5, 0], ["Pt", "2e", 0, 0.5, 0.5], ["Pt", "2h", 0.5, 0.5, 0.3368], ["Pt", "4i", 0, 0.5, 0.173], ["Al", "2g", 0, 0, 0.3403]], "relaxed_in": "r²SCAN", "starting_structure": "a calculated one from the Alexandria database"}, "ground_state": {"method": "r²SCAN", "program": "dft", "energy_above_hull_meV_per_atom": 3, "magnetic_order": "none"}, "notes_on_the_results": {"notes": ["By Löwdin's projections in the DFT code, Pt1's d orbitals hold 8.96 electrons, and dxy + dx²−y² − (dxz + dyz)/2 − dz² is 0.00, with z along the axis of Vzz; Pt2's d orbitals hold 8.98 electrons, and dxy + dx²−y² − (dxz + dyz)/2 − dz² is +0.05, with z along the axis of Vzz; Pt3's d orbitals hold 8.97 electrons, and dxy + dx²−y² − (dxz + dyz)/2 − dz² is +0.06, with z along the axis of Vzz. These counts move charge from anions to cations, so they compare only between sites with like neighbours, and to about 0.03 electron. A positive imbalance makes Vzz more positive, but uneven p orbitals, which aren't counted, often outweigh it.", "The gradient at Pt1, Pt2, Pt3 and Pt4 is what is left of large parts that cancel.", "At Zr and Al, a coarser mesh of k-points may change the gradient by up to a quarter, or by 0.04 × 10²¹ V/m² where it is small.", "We haven't compared a gradient at Pt1, Pt2, Pt3 and Pt4 with measurement, so the known error doesn't cover it."]}, "run_times": {"this_property": ["r²SCAN single point with electric field gradients (12 atoms, 1,014 k-points): 56 s on 4 vCPUs (Intel Xeon).", "r²SCAN single point with electric field gradients on a coarser k-mesh as a check (12 atoms, 486 k-points): 24 s on 4 vCPUs (Intel Xeon).", "r²SCAN single point (12 atoms, 486 k-points): 28 s on 4 vCPUs (AMD EPYC).", "Together these used 7.2 vCPU-minutes."]}}